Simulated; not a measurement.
{"formula": "Pb4ZrTi3O12", "space_group": "I4mm", "property": "surface energy and band edges", "of": {"face": "(1 0 0)", "termination": "half a plane of Pb4O4, with ZrTi3O8 at 1.91 Å beneath it as cut"}, "method": {"name": "r²SCAN on a slab, with HSE06 for the band edges that are marked so", "program": "dft", "known_error": "In our tests on ten faces, ionisation energies were on average 0.4 eV off in HSE06 and 0.8 in r²SCAN, and up to 1.1 and 1.7 too low (MgO), and seven faces' affinities 0.3 and 0.4 eV off on average, and up to 0.9 and 1.2; the surface energy is untested."}, "notes": ["The cut leaves half of one plane on each side, and a face that ends in a whole plane can have very different values.", "The cut breaks 5.9 Pb–O (2.54 Å), 2.9 Ti–O (2.02 Å) and 2.9 Zr–O (2.08 Å) bonds per nm², besides 11.7 Pb–O (2.86 to 2.94 Å) contacts, for the two new faces together.", "The slab is bare and stoichiometric. A learned potential (PET-OMat) chose its cut and starting positions, from which r²SCAN relaxed it, with its middle held. A reconstruction may have been missed.", "The remaining notes are on the crystal's structure and ground state.", "The gap in r²SCAN is typically 20 to 30% too narrow, by our tests."], "values": {"surface_energy_J_per_m2": 0.81, "ionisation_energy_eV": 5.35, "electron_affinity_eV": 2.93, "ionisation_energy_hse06_eV": 5.72, "electron_affinity_hse06_eV": 2.39, "gap_at_face_eV": 2.42, "tensile_surface_stress_averaged_over_directions_N_per_m": 1.4, "outer_atoms_move_out_from_slab_middle_A": {"O": -0.14, "Pb": -0.09}}, "structure": {"cell": {"a": 7.869, "c": 8.669}, "sites": [["Pb", "8c", 0.241, 0.241, 0], ["Zr", "2a", 0, 0, 0.2853], ["Ti", "2a", 0, 0, 0.7703], ["Ti", "4b", 0, 0.5, 0.2744], ["O", "2a", 0, 0, 0.0594], ["O", "2a", 0, 0, 0.5675], ["O", "4b", 0, 0.5, 0.0734], ["O", "8d", 0.2482, 0, 0.8185], ["O", "8d", 0.2601, 0, 0.3261]], "relaxed_in": "r²SCAN", "starting_structure": "an ordered model of a disordered alloy, made by putting other elements into a structure from the Materials Project or the Crystallography Open Database and relaxing it with the learned potential PET-OMat", "slab": {"atoms": 100, "thickness_A": 19.7, "surface_cell": {"a": 7.87, "b": 8.67, "gamma": 90.0}}}, "ground_state": {"method": "r²SCAN", "program": "dft", "energy_above_hull_meV_per_atom": 17, "magnetic_order": "none"}, "notes_on_the_results": {"notes": ["The values leave out spin–orbit coupling, which takes the crystal's gap from 2.42 to 2.40 eV, and can move both band edges.", "Another cut of this face gives 0.85 J/m², as the mean of its two sides."]}, "run_times": {"this_property": ["The learned potential PET-OMat, first guess at the structure, which DFT may not use (20 atoms): 8 s on 4 vCPUs (AMD EPYC).", "The learned potential PET-OMat, screening and relaxations of candidate slabs, 5 runs (at most 128 atoms): from 2.2 min (1 face) to 9.2 min (12 faces) on 16 vCPUs (AMD EPYC), summing to 21 min.", "r²SCAN single point, 18 runs (cell with vacuum): from 18 s (60 atoms, 4 k-points) to 3.1 min (160 atoms, 6 k-points) on 16 vCPUs, summing to 21 min.", "r²SCAN single point, 8 runs: from 17 s (20 atoms, 45 k-points) to 58 s (60 atoms, 9 k-points, cell with vacuum) on 4 vCPUs, summing to 4.4 min.", "r²SCAN relaxation in a fixed cell, 10 runs (cell with vacuum): from 47 s (40 atoms, 9 k-points, 10 steps) to 6.0 min (160 atoms, 4 k-points, 17 steps) on 16 vCPUs (AMD EPYC), summing to 22 min.", "r²SCAN single point with band energies, 5 runs (cell with vacuum): from 55 s (60 atoms, 9 k-points, bands at 20 k-points) to 7.4 min (160 atoms, 6 k-points, bands at 17 k-points) on 16 vCPUs (AMD EPYC), summing to 19 min.", "r²SCAN single point with band energies, 2 runs (20 atoms, bands at 1 k-point): 13 s (3×3×3 k-mesh) and 16 s (32 k-points) on 4 vCPUs (AMD EPYC).", "HSE06 single point (20 atoms, 32 k-points): 22 s on 16 vCPUs (AMD EPYC).", "HSE06 single point, 4 runs (cell with vacuum): from 10 min (40 atoms, 4 k-points) to 84 min (100 atoms, 2 k-points) on 16 vCPUs (AMD EPYC), summing to 2.2 h.", "Together these used 58 vCPU-hours.", "These runs were for 8 cuts of its faces together."]}}